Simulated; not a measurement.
{"formula": "BaIr3Ga2", "space_group": "P6/mmm", "property": "orbital make-up of the electronic states", "method": {"name": "r²SCAN, with Löwdin's projections of the states", "program": "our DFT code", "known_error": "In our tests on 61 crystals, our DFT code and VASP agreed within 0.05 eV on a centre and 1 point on a share nine times in ten, but another choice of orbitals often changes a share by 10 to 60% of itself, and typically moves a centre by 0.1 eV, or by 0.3 for an early metal's d and 0.7 for a metal's p."}, "notes": ["Our DFT code projects the states on free atoms' orbitals, made orthogonal by Löwdin's method, and our own script averages over energy, so counts and shares are approximate.", "A shell's centre is the mean energy of the middle 80% of its filled states, over all its element's atoms, and its marks are the means around their 10% and 90% points. Its count includes its share of the bonds, so a formally empty shell has one too.", "Energies are from the Fermi level, and states are counted down to −12 eV, or −17 for Ba 5p, Ga 4s and Ga 4p. A shell may have gaps between its marks, so its centre is a mean and needn't be a level. Weight in a distant band can pull a mark far out, and the centre too.", "Densities of states are of both spins, and are converged to about 5%, except beside narrow peaks and in dips. Those at the Fermi level are averaged over about 0.1 eV, so beside a steep edge they take in its tail.", "The rest of the states lies in shells that aren't named, such as most elements' outer s, or in no orbital, as between the atoms. Most metals' empty p shells aren't projected on, so their neighbours' counts and shares take in part of that weight.", "The empty d shell of Ba is projected on for the shares, and not for the counts.", "The d shell of Ba is wide enough to take in part of the neighbours' states, so its weight at the Fermi level can be too high.", "These states are calculated without spin–orbit coupling, which would split Ba 5p and Ir 5d."], "values": {"filled_shells": {"Ba 5p": {"electrons_per_atom": 5.9, "centre_eV": -12.69, "lower_mark_eV": -13.0, "upper_mark_eV": -10.4}, "Ir 5d": {"electrons_per_atom": 8.2, "centre_eV": -2.27, "lower_mark_eV": -4.7, "upper_mark_eV": -0.6}, "Ga 4s": {"electrons_per_atom": 1.2, "centre_eV": -7.19, "lower_mark_eV": -9.4, "upper_mark_eV": -3.0}, "Ga 4p": {"electrons_per_atom": 2.2, "centre_eV": -3.79, "lower_mark_eV": -8.2, "upper_mark_eV": -1.2}}, "states_at_the_fermi_level_per_eV_per_atom": 0.5, "mean_states_per_eV_per_atom_in_ranges_from_the_fermi_level": {"−1.5 to 0 eV": 1.05, "−0.3 to 0 eV": 0.46, "0 to 0.3 eV": 0.45, "0 to 1.5 eV": 0.36}, "shares_at_the_fermi_level_percent": {"Ir 5d": 64, "Ga 4p": 17, "Ba 5d": 7, "Ga 4s": 3, "the rest": 8}, "states_at_the_fermi_level_per_eV_per_atom_of_its_element": {"Ba 5d": 0.22, "Ir 5d": 0.65, "Ga 4s": 0.049, "Ga 4p": 0.26}}, "structure": {"cell": {"a": 5.74, "c": 3.86}, "sites": [["Ba", "1a", 0, 0, 0], ["Ir", "3g", 0.5, 0, 0.5], ["Ga", "2c", "1/3", "2/3", 0]], "relaxed_in": "r²SCAN", "starting_structure": "a calculated one from the Alexandria database"}, "ground_state": {"method": "r²SCAN", "program": "our DFT code", "energy_above_hull_meV_per_atom": 47, "magnetic_order": "none"}, "notes_on_the_results": {"notes": ["Within 1.5 eV of the Fermi level the density of states, per eV and atom and averaged over about 0.1 eV, is highest (1.73) at −0.85 eV. It stays above half of that from −2.12 to −0.43 eV, which reaches beyond those 1.5 eV. Within 1.5 eV of the Fermi level it is lowest (0.27) at +0.75 eV."]}, "run_times": {"this_property": ["Our DFT code, r²SCAN single point with density of states, 2 runs (6 atoms, 441 k-points, 2,873-point k-mesh for the density of states): 25 to 26 s each on 4 vCPUs (AMD EPYC).", "Of these, the runs added for the analysis of the shells (methods run: r²SCAN) used 1.7 vCPU-minutes.", "Of these, the runs added for the analysis of the Fermi level (methods run: r²SCAN) used 1.7 vCPU-minutes.", "A calculation may also rest on runs that weren't added for it."]}}